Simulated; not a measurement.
{"material": "amorphous SiO₂/largely crystalline HfO₂ with an oxide layer of 50% B and 50% V", "family": "dipole layers between amorphous silica and largely crystalline hafnia", "design": {"dopant": "B", "codopant": "V", "share": 50}, "added_cations_1e14_per_cm2": {"B": 3.63, "V": 3.63}, "method": "Learned potentials made this structure. NEP89 quenched the two films, and PET-MAD relaxed them, and then, with every mass set to 25 u, melted the middle of the stack at 5000 K, held it at 3200 K for 4.5 ps, cooled it to 1400 K in 9 ps and then to 100 K, and relaxed it. r²SCAN at 500 eV (PAW, Γ point, dipole correction) then relaxed it for up to 12 steps, towards 0.12 eV/Å. Atoms tagged 0 stayed where the potentials put them, and those tagged 2 moved as one body. The undoped stacks' and crystalline oxides' values were calculated beforehand in the DFT code, with the same PAW files. A threshold shift is the vacuum step of a blank, which is the same stack with a layer of HfO₂, less this stack's.", "check_against_measurements": "This method missed its check: for six elements, differences between mean shifts were 0.32 V off, where 0.25 was allowed and predicting no change gives 0.44. That supports a large change's direction, and not its size. The other quantities are unchecked. No measured shift was compared for B. No measured shift was compared for V.", "limits": "There is no silicon channel, gate metal or fixed charge, and the layer was put at the interface by hand. The potentials have no explicit long-range electrostatics. PET-MAD's energies favour large dipoles more than r²SCAN's do, so it probably exaggerates differences between layers. The slab's free faces can set its gap. The melt's height is fixed by an assumed volume for each oxide, which the added thickness mostly repeats.", "note": "This is one small glass. Its step scatters from glass to glass by 0.6 to 1.2 V, depending on the layer, so only the mean of many is a prediction. A state's shares are as the DFT code divides it among the atoms, and another division would give other shares.", "zero_of_the_shifts": "The blank only adds HfO₂ to HfO₂, which should shift nothing, yet its vacuum step lies 0.26 ± 0.05 V from that of the stack with no layer, for an unknown cause. So the zero of these shifts is unsure by about that much, and those from the blank were mostly more negative than the measured ones. This layer's mean shift is negative from the blank and positive from the stack with no layer, so the calculation doesn't show which way it moves a threshold.", "threshold_shift_of_all_cells_V": {"mean": -0.164, "standard_error": 0.074, "cells": 119, "mean_from_the_stack_with_no_layer": 0.111}, "r2SCAN": {"vacuum_step_hafnia_less_silica_eV": -1.946, "slab_gap_eV": 2.201, "highest_filled_state_shares": {"Si": 0.0, "O": 0.93, "Hf": 0.06, "B": 0.0, "V": 0.0}, "lowest_empty_state_shares": {"Si": 0.0, "O": 0.29, "Hf": 0.02, "B": 0.01, "V": 0.69}, "threshold_shift_V": 0.42, "largest_force_left_eV_per_angstrom": 0.066, "dopants": {"B": {"effective_coordination_number": 3.19, "oxygen_bond_angstrom": 1.392, "share_of_its_oxygens_on_Si": 0.15, "share_of_its_oxygens_on_Hf": 0.77}, "V": {"effective_coordination_number": 3.69, "oxygen_bond_angstrom": 1.717, "share_of_its_oxygens_on_Si": 0.0, "share_of_its_oxygens_on_Hf": 0.8}}, "Si_O_Si_bridges": 47, "oxygens_on_one_Si": 2, "O_O_bonds": 0}, "structure_from_the_learned_potentials": {"cell_angstrom": [10.5, 10.5, 30.0], "elements": "Si Si O O Si O Si O Si Si O O O O O O Si O O Si O O Si O O O O O Si O O O O Si O O Si Si O O Si O Si Si O O Si Si O O O O O O Si O O O O O O O Si O O Si O Si Si O O Si O O O Hf Hf O Hf Hf O Hf Hf O O O O O O Hf O O O O O O O O O Hf Hf O O O Hf Hf O O O Hf O O O O Hf O Hf O O Hf Hf O Hf Hf Hf Hf O O O O O Hf O Hf O O O O O Hf O O O Hf O O O O O O O B O O B V O O B B O V O O O O V V", "tags": "101011110001111000100001101100000001100111100011101010011100011000010001112212221112122122111221222121121112122221211122121121211122221121211122111111111111111111111111", "positions_angstrom": [[10.143, 3.584, 12.394], [3.743, 7.962, 6.504], [9.766, 7.884, 12.984], [6.683, 7.696, 8.399], [9.332, 6.489, 12.256], [1.234, 7.84, 9.825], [6.342, 9.702, 12.369], [2.709, 5.616, 9.565], [7.82, 4.75, 7.557], [2.595, 2.684, 7.834], [5.491, 1.182, 6.67], [2.652, 0.748, 12.958], [5.187, 5.535, 12.868], [6.079, 8.84, 15.644], [6.109, 9.883, 10.756], [7.615, 5.301, 9.076], [2.109, 6.927, 8.814], [10.08, 1.79, 8.67], [6.142, 6.774, 10.784], [6.416, 6.373, 9.284], [4.412, 10.348, 8.632], [3.906, 3.559, 8.153], [4.159, 0.345, 7.096], [7.933, 9.9, 12.725], [5.95, 8.188, 12.875], [9.396, 4.462, 7.394], [4.259, 2.849, 12.968], [4.286, 1.205, 10.912], [6.806, 7.455, 6.787], [1.114, 6.364, 7.682], [6.284, 1.548, 9.167], [2.072, 2.208, 9.27], [2.573, 7.153, 5.652], [4.028, 4.717, 9.274], [5.128, 5.672, 8.621], [10.368, 3.325, 10.771], [10.113, 8.066, 9.915], [6.64, 1.864, 7.601], [7.368, 5.939, 6.532], [9.009, 8.877, 15.401], [1.091, 1.058, 12.612], [10.265, 5.208, 12.613], [9.49, 9.42, 12.47], [9.496, 8.738, 6.859], [3.752, 9.564, 6.204], [1.523, 3.654, 7.16], [4.132, 1.271, 12.53], [0.569, 2.101, 9.918], [4.562, 4.148, 10.696], [0.493, 5.216, 5.464], [7.787, 6.213, 12.724], [6.892, 3.44, 7.324], [0.755, 2.592, 13.075], [9.544, 8.254, 8.42], [1.056, 6.641, 6.09], [9.44, 6.775, 10.651], [9.722, 9.338, 10.847], [0.835, 0.953, 11.013], [3.296, 7.754, 8.068], [2.926, 1.389, 6.943], [8.011, 1.134, 7.204], [0.05, 10.43, 13.187], [5.126, 4.012, 12.21], [10.473, 7.84, 5.907], [5.292, 7.533, 6.172], [9.605, 1.288, 7.176], [10.063, 10.273, 6.794], [5.278, 0.476, 9.865], [0.107, 3.94, 6.456], [7.954, 8.522, 6.317], [10.096, 2.412, 6.068], [6.262, 6.67, 12.38], [3.513, 8.238, 19.841], [4.04, 6.94, 16.021], [1.926, 3.998, 22.719], [8.646, 0.496, 24.101], [5.922, 3.746, 16.414], [4.644, 7.502, 22.525], [3.399, 0.499, 24.11], [6.06, 2.248, 23.0], [0.735, 1.047, 18.855], [5.413, 7.361, 20.308], [4.209, 0.656, 17.088], [9.897, 4.001, 22.515], [3.444, 2.069, 20.529], [9.896, 0.5, 22.518], [4.695, 2.252, 24.477], [5.694, 9.329, 20.915], [4.645, 0.502, 22.523], [0.813, 5.749, 23.0], [7.606, 3.808, 17.71], [5.355, 3.842, 18.802], [6.424, 5.952, 16.058], [9.894, 7.5, 22.516], [1.925, 7.501, 22.72], [7.452, 7.652, 20.031], [9.943, 2.251, 24.475], [7.503, 9.25, 24.524], [7.503, 5.744, 24.53], [9.87, 0.63, 20.334], [6.06, 9.249, 23.002], [3.043, 10.3, 15.748], [5.381, 1.903, 16.197], [2.252, 2.249, 24.536], [9.315, 7.335, 20.359], [2.01, 6.847, 19.331], [5.976, 5.422, 20.873], [2.254, 9.249, 24.535], [2.935, 2.102, 17.704], [3.398, 7.499, 24.112], [7.175, 0.498, 22.709], [4.645, 4.006, 22.525], [1.925, 0.499, 22.722], [3.496, 5.883, 20.291], [0.812, 2.248, 23.004], [6.0, 2.402, 20.883], [7.221, 3.896, 19.82], [8.159, 0.132, 19.436], [9.944, 9.245, 24.475], [8.649, 7.495, 24.102], [10.365, 4.003, 20.276], [7.502, 2.246, 24.524], [4.967, 0.644, 20.428], [4.172, 4.033, 20.388], [0.811, 9.248, 23.004], [2.671, 8.493, 16.31], [7.175, 3.999, 22.71], [2.529, 6.059, 17.578], [7.742, 0.257, 17.123], [9.403, 5.492, 16.022], [7.172, 7.497, 22.717], [3.398, 3.998, 24.111], [9.944, 5.746, 24.472], [8.648, 3.996, 24.1], [0.686, 5.946, 20.758], [0.651, 2.199, 20.976], [4.695, 5.75, 24.487], [0.975, 7.742, 15.724], [2.252, 5.749, 24.531], [9.825, 7.289, 16.591], [3.407, 0.077, 19.162], [8.772, 2.638, 20.146], [4.697, 9.251, 24.481], [6.058, 5.746, 23.008], [10.322, 7.195, 18.554], [5.962, 0.649, 18.618], [6.66, 3.492, 12.269], [10.316, 4.076, 18.264], [7.706, 7.94, 17.338], [8.771, 3.181, 13.146], [9.644, 2.674, 16.078], [3.327, 9.169, 18.775], [5.344, 0.293, 13.093], [2.024, 8.745, 18.21], [7.297, 0.367, 18.446], [5.795, 7.27, 16.753], [5.492, 6.772, 18.329], [4.081, 4.584, 16.391], [3.522, 5.745, 16.682], [7.452, 3.458, 13.411], [10.432, 9.2, 20.716], [2.133, 2.023, 19.194], [4.323, 9.063, 17.66], [6.946, 3.643, 14.668], [2.024, 3.75, 19.519], [8.693, 5.274, 20.236], [7.63, 9.257, 16.253], [9.272, 3.954, 16.919]]}, "structure_after_r2SCAN": {"cell_angstrom": [10.5, 10.5, 30.0], "elements": "Si Si O O Si O Si O Si Si O O O O O O Si O O Si O O Si O O O O O Si O O O O Si O O Si Si O O Si O Si Si O O Si Si O O O O O O Si O O O O O O O Si O O Si O Si Si O O Si O O O Hf Hf O Hf Hf O Hf Hf O O O O O O Hf O O O O O O O O O Hf Hf O O O Hf Hf O O O Hf O O O O Hf O Hf O O Hf Hf O Hf Hf Hf Hf O O O O O Hf O Hf O O O O O Hf O O O Hf O O O O O O O B O O B V O O B B O V O O O O V V", "tags": "101011110001111000100001101100000001100111100011101010011100011000010001112212221112122122111221222121121112122221211122121121211122221121211122111111111111111111111111", "positions_angstrom": [[10.202, 3.557, 12.316], [3.743, 7.962, 6.504], [9.769, 7.839, 12.977], [6.683, 7.696, 8.399], [9.328, 6.449, 12.239], [1.237, 7.842, 9.827], [6.332, 9.659, 12.366], [2.712, 5.62, 9.565], [7.82, 4.75, 7.557], [2.595, 2.684, 7.834], [5.491, 1.182, 6.67], [2.646, 0.692, 12.91], [5.197, 5.488, 12.868], [6.678, 8.884, 15.485], [6.12, 9.865, 10.754], [7.615, 5.301, 9.076], [2.109, 6.927, 8.814], [10.08, 1.79, 8.67], [6.136, 6.765, 10.783], [6.416, 6.373, 9.284], [4.412, 10.348, 8.632], [3.906, 3.559, 8.153], [4.159, 0.345, 7.096], [7.924, 9.826, 12.748], [5.905, 8.151, 12.868], [9.396, 4.462, 7.394], [4.263, 2.806, 12.964], [4.292, 1.186, 10.902], [6.806, 7.455, 6.787], [1.114, 6.364, 7.682], [6.284, 1.548, 9.167], [2.072, 2.208, 9.27], [2.573, 7.153, 5.652], [4.028, 4.717, 9.274], [5.128, 5.672, 8.621], [10.471, 3.37, 10.708], [10.114, 8.04, 9.907], [6.64, 1.864, 7.601], [7.368, 5.939, 6.532], [9.627, 9.024, 15.327], [1.09, 1.024, 12.563], [10.245, 5.165, 12.629], [9.483, 9.376, 12.458], [9.496, 8.738, 6.859], [3.752, 9.564, 6.204], [1.523, 3.654, 7.16], [4.13, 1.232, 12.515], [0.584, 2.096, 9.893], [4.53, 4.13, 10.696], [0.493, 5.216, 5.464], [7.782, 6.19, 12.697], [6.892, 3.44, 7.324], [0.802, 2.568, 13.019], [9.544, 8.254, 8.42], [1.056, 6.641, 6.09], [9.461, 6.737, 10.641], [9.698, 9.297, 10.844], [0.805, 0.926, 10.972], [3.296, 7.754, 8.068], [2.926, 1.389, 6.943], [8.011, 1.134, 7.204], [0.041, 10.409, 13.142], [5.114, 3.975, 12.194], [10.473, 7.84, 5.907], [5.292, 7.533, 6.172], [9.605, 1.288, 7.176], [10.063, 10.273, 6.794], [5.292, 0.462, 9.861], [0.107, 3.94, 6.456], [7.954, 8.522, 6.317], [10.096, 2.412, 6.068], [6.25, 6.637, 12.374], [4.102, 8.281, 19.668], [4.632, 7.0, 15.854], [2.501, 4.014, 22.57], [9.22, 0.513, 23.952], [6.418, 3.795, 16.336], [5.219, 7.519, 22.377], [3.974, 0.515, 23.962], [6.634, 2.265, 22.852], [1.328, 1.036, 18.725], [5.998, 7.395, 20.155], [4.755, 0.705, 16.957], [10.471, 4.017, 22.366], [4.018, 2.108, 20.396], [10.47, 0.516, 22.37], [5.27, 2.269, 24.328], [6.272, 9.357, 20.769], [5.219, 0.519, 22.374], [1.387, 5.765, 22.852], [8.18, 3.866, 17.569], [5.914, 3.878, 18.657], [7.034, 6.025, 15.936], [10.468, 7.516, 22.367], [2.5, 7.517, 22.572], [8.044, 7.674, 19.9], [10.518, 2.268, 24.326], [8.078, 9.266, 24.376], [8.077, 5.761, 24.381], [10.453, 0.644, 20.192], [6.634, 9.265, 22.854], [3.594, 10.382, 15.608], [5.954, 1.94, 16.118], [2.827, 2.266, 24.387], [9.901, 7.352, 20.221], [2.591, 6.911, 19.171], [6.55, 5.438, 20.723], [2.828, 9.266, 24.386], [3.485, 2.158, 17.582], [3.972, 7.516, 23.964], [7.749, 0.515, 22.56], [5.22, 4.023, 22.376], [2.499, 0.516, 22.574], [4.079, 5.929, 20.123], [1.387, 2.265, 22.855], [6.57, 2.425, 20.735], [7.803, 3.923, 19.678], [8.755, 0.16, 19.279], [10.519, 9.262, 24.326], [9.223, 7.512, 23.953], [10.953, 4.025, 20.11], [8.076, 2.263, 24.375], [5.528, 0.667, 20.288], [4.739, 4.08, 20.246], [1.386, 9.265, 22.855], [3.255, 8.552, 16.129], [7.75, 4.015, 22.562], [3.106, 6.144, 17.418], [8.295, 0.368, 16.98], [9.946, 5.615, 15.943], [7.746, 7.513, 22.568], [3.972, 4.015, 23.963], [10.518, 5.763, 24.323], [9.222, 4.013, 23.951], [1.264, 5.965, 20.607], [1.237, 2.219, 20.822], [5.269, 5.766, 24.338], [1.554, 7.794, 15.581], [2.826, 5.766, 24.383], [10.405, 7.409, 16.475], [3.971, 0.117, 19.023], [9.344, 2.664, 20.014], [5.271, 9.268, 24.332], [6.632, 5.763, 22.859], [10.916, 7.263, 18.422], [6.538, 0.69, 18.5], [6.64, 3.442, 12.179], [10.903, 4.021, 18.094], [8.29, 8.06, 17.226], [8.798, 3.023, 12.871], [10.104, 2.837, 15.802], [3.902, 9.213, 18.606], [5.337, 0.253, 13.085], [2.606, 8.795, 18.037], [7.87, 0.425, 18.312], [6.389, 7.347, 16.591], [6.084, 6.869, 18.181], [4.615, 4.648, 16.238], [4.092, 5.827, 16.518], [7.537, 3.418, 13.232], [11.036, 9.223, 20.58], [2.704, 2.048, 19.072], [4.896, 9.126, 17.493], [7.2, 3.724, 14.511], [2.592, 3.784, 19.394], [9.281, 5.3, 20.064], [8.212, 9.36, 16.13], [9.821, 4.049, 16.77]]}, "run_times": ["melt and quench of 2 cells with the learned potential PET-MAD, 64 runs (168 atoms): 3,073 to 8,856 s each on 4 vCPUs (AMD EPYC, Intel Xeon).", "r²SCAN relaxation, 128 runs (168 atoms): 133 to 904 s each on 16 vCPUs (AMD EPYC, Intel Xeon).", "HSE06 single point, 4 runs (168 atoms): 426 to 1,150 s each on 16 vCPUs (AMD EPYC, Intel Xeon)."]}